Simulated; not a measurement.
{"formula": "SbSeI", "space_group": "Pnma", "property": "the electronic and static permittivities, Born charges and optical vibrations at Γ", "method": {"name": "the dielectric response, starting from the crystal as relaxed in BLYP", "program": "our DFT code", "run_in": "BLYP", "as_run": ["Our DFT code calculated the response to a field and the vibrations at Γ by perturbation theory in BLYP, for the relaxed crystal."], "by_quantity": ["birefringence: BLYP, of the electrons alone, at long wavelengths; in size", "refractive index: BLYP, of the electrons alone, at long wavelengths"], "in_general": "Perturbation theory gives the electronic permittivity and, except in most magnets, the Born charges. Where it can't take the ground state's functional, another stands in. Harmonic vibrations give the ions' part. Against measurements, r²SCAN's electronic permittivity was typically 5% off (HSE06's 2%), at worst 31% high or 66% low, and the top frequency 3%. Across 120 crystals, r²SCAN's static permittivity was typically 4% off below 20, and 21% above. Our DFT code gives the electrons' response and force constants. A repeat uses VASP. Our own scripts take slopes where runs give only forces or Berry phases, impose symmetry and sum rules, find the modes, and apply Gonze and Lee's formulas.", "caveats": ["In our tests r²SCAN's ε∞ was 7% above measurement in GaAs, but 29% in Cu₂O, whose band edge has d states."]}, "notes": ["Our DFT code calculated the response to a field and the vibrations at Γ by perturbation theory in BLYP, for the relaxed crystal."], "caution": "Some of these results are doubtful; see the notes after them.", "structure": {"cell": {"a": 11.148, "b": 4.356, "c": 13.399}, "sites": [["Sb", "4c", 0.0332, 0.25, 0.1225], ["Se", "4c", 0.3553, 0.25, 0.5081], ["I", "4c", 0.1014, 0.25, 0.7449]], "relaxed_in": "BLYP", "starting_structure": "a measured one from the Crystallography Open Database"}, "values": {"electronic_permittivity": 5.35, "static_permittivity": null, "refractive_index": 2.313, "birefringence": 1.198, "lowest_optical_vibration_at_Γ_in_cm⁻¹": -19, "highest_vibration_at_Γ_without_the_longitudinal_shift_in_cm⁻¹": 213, "highest_vibration_at_Γ_with_the_longitudinal_shift_in_cm⁻¹": 213}, "notes_on_the_results": {"notes": ["Electronic permittivity ε∞, with the ions held: 3.09 along a, 8.74 along b and 4.22 along c, with a mean of 5.35. Well below the gap and above the vibrations, the mean gives a refractive index of 2.313, and the birefringence is 1.198. In BLYP, whose gaps are usually too narrow, the least direct gap is only 1.46 eV, so the index and the figures that follow from it may be too large. In our tests r²SCAN's ε∞ was 7% above measurement in GaAs, but 29% in Cu₂O, whose band edge has d states.", "Born charges in e, as means over directions: Sb +3.24 (principal values +0.83, +2.17 and +6.70), Se −1.52 (principal values −3.37, −0.96 and −0.21), I −1.72 (principal values −3.33, −1.63 and −0.20).", "The static permittivity is too unsure to count as a result. A polar vibration, at 19i cm⁻¹, is too near zero to tell whether the crystal would distort, since for such a vibration a real frequency under 20 cm⁻¹ can't be told from an imaginary one. From the electrons and the real vibrations alone, the static permittivity would be 4.53 along a, 11.4 along b and 14.4 along c, with a mean of 10.1.", "Optical vibrations at Γ, without the longitudinal shift, run from 19i to 213 cm⁻¹, and number 33. Other imaginary ones lie at 7i and 6i cm⁻¹. The lowest one's kinetic energy is 59% Sb and 37% I, and the highest one's 58% Se and 42% Sb. With the field that a long polar wave brings, the highest frequency in any direction is 213 cm⁻¹."], "on_the_method": {"caveats": ["In BLYP, whose gaps are usually too narrow, the least direct gap is only 1.46 eV, so the index and the figures that follow from it may be too large.", "Other imaginary ones lie at 7i and 6i cm⁻¹.", "The static permittivity is too unsure to count as a result. A polar vibration, at 19i cm⁻¹, is too near zero to tell whether the crystal would distort, since for such a vibration a real frequency under 20 cm⁻¹ can't be told from an imaginary one.", "Its layers, chains or molecules are all but unbound in this functional, so its volume probably depends on where the relaxation stopped."]}}, "run_times": {"this_calculation": ["Our DFT code, BLYP DFPT Γ-point phonons, permittivity and Born charges with their ground state (12 atoms, 40 k-points, further k-points of its own for the field's response): 2.2 min on 16 vCPUs (Intel Xeon).", "Our DFT code, BLYP DFPT Γ-point phonons with their ground state (12 atoms, 144 k-points): 2.0 min on 16 vCPUs (AMD EPYC).", "Together these used 68 vCPU-minutes."]}}